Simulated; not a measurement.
{"formula": "ScTi2Cu4", "space_group": "I4/mmm", "property": "surface energy and work function", "of": {"face": "(1 1 0)", "termination": "ScTi2Cu4, with ScTi2Cu4 at 2.24 Å beneath it as cut"}, "method": {"name": "r²SCAN on a slab", "program": "dft", "known_error": "In our r²SCAN tests, work functions were 0.2 eV too low on average and up to 0.7 (37 faces of 16 crystals), and five elements' mean surface energies within 21% of measurement; compounds' are untested."}, "notes": ["The surface stress is rough: in our test on one face of a metal, it went from 0.8 to 1.9 N/m with the mesh and the thickness.", "The slab is bare and stoichiometric. A learned potential (PET-OMat) chose its cut and starting positions, from which r²SCAN relaxed it. A reconstruction may have been missed, and no other thickness was tried."], "structure": {"cell": {"a": 3.162, "c": 20.154}, "sites": [["Sc", "2a", 0, 0, 0], ["Ti", "4e", 0, 0, 0.2917], ["Cu", "4e", 0, 0, 0.1384], ["Cu", "4e", 0, 0, 0.4237]], "relaxed_in": "r²SCAN", "starting_structure": "a calculated one, made by putting other elements into a structure from the Materials Project or the Crystallography Open Database and relaxing it with the learned potential PET-OMat", "slab": {"atoms": 35, "thickness_A": 11.2, "surface_cell": {"a": 4.47, "b": 10.32, "gamma": 102.5}}}, "values": {"surface_energy_J_per_m2": 1.7, "work_function_eV": 4.22, "tensile_surface_stress_averaged_over_directions_N_per_m": 1.7, "outer_atoms_move_out_from_slab_middle_A": {"Sc": 0.28, "Ti": -0.21, "Cu": -0.07}}, "ground_state": {"method": "r²SCAN", "program": "dft", "energy_above_hull_meV_per_atom": 13, "magnetic_order": "none"}, "notes_on_the_results": {"notes": ["The cut breaks 13.3 Ti–Ti (2.80 to 3.16 Å), 8.9 Cu–Cu (2.56 Å), 8.9 Sc–Cu (2.71 Å), 8.9 Ti–Cu (2.64 Å) and 4.4 Sc–Sc (3.16 Å) bonds per nm², for the two new faces together."]}, "run_times": {"this_property": ["The learned potential PET-OMat, first guess at the structure, which DFT may not use (7 atoms): 14 s on 4 vCPUs (Intel Xeon).", "The learned potential PET-OMat, screening and relaxations of candidate slabs, 3 runs (at most 112 atoms): from 27 s (1 face) to 3.7 min (14 faces) on 16 vCPUs (AMD EPYC), summing to 4.9 min.", "r²SCAN relaxation in a fixed cell, 4 runs (cell with vacuum, 4 steps): from 24 s (14 atoms, 144 k-points) to 3.0 min (56 atoms, 24 k-points) on 16 vCPUs (Intel Xeon), summing to 5.9 min.", "r²SCAN single point, 4 runs: from 59 s (14 atoms, 1,134 k-points) to 2.8 min (56 atoms, 54 k-points, cell with vacuum) on 16 vCPUs (Intel Xeon), summing to 7.7 min.", "r²SCAN single point, 4 runs: from 83 s to 2.6 min (both of those: 7 atoms, 2,268 k-points) on 4 vCPUs (Intel Xeon), summing to 8.6 min.", "Together these used 5.5 vCPU-hours.", "These runs were for 4 cuts of its faces together."]}}